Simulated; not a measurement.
{"formula": "Cs2NpO2Br4", "space_group": "C2/m", "property": "effective masses", "method": {"name": "r²SCAN+rVV10 without spin–orbit coupling or phonons, as the bare bands' conductivity masses, averaged over each edge's carriers at 300 K", "program": "The DFT code and BoltzTraP2 26.3.1"}, "notes": ["A carrier's mass is the harmonic mean over directions.", "The distance to the next band is the least at one k-point, among the states within 0.1 eV of the edge.", "The masses are averaged over magnetic domains.", "The moments are held in their order, which a real crystal may have lost at 300 K. Another order, even of nearly the same energy, can halve or double a heavy mass.", "Values are capped at 50 mₑ. A heavier mass is only rough, and the interpolation's noise can make it far too light.", "In reality an actinide's 5f bands are much changed by spin–orbit coupling and by correlation, which are left out, so the figures for any edge that is made of them are only a rough guide.", "The remaining notes are on the crystal's structure and ground state.", "A partly filled 5f shell has several states in r²SCAN, and a calculation can end in one that is up to 0.1 eV per atom above the lowest, with another gap and another ranking of the magnetic orders.", "The ground state's moments on neptunium are the spins alone, without the orbital moments that spin–orbit coupling brings. The real moments on neptunium, and their order, may be quite different, or they may vanish.", "r²SCAN puts the filled 5f levels of neptunium too high and the empty ones too low, so the real gap may be much wider than r²SCAN's, as it was by 1.5 to 2 eV in our tests of three dioxides.", "With spin–orbit coupling a gap in r²SCAN+rVV10 is usually too narrow, so it needn't be nearer the real one than the gap without.", "r²SCAN+rVV10 can choose the wrong magnetic order, or give one to a crystal that really has none."], "caution": "Some of these results are doubtful; see the notes after them.", "values": {"electron_mass_mₑ": "over 50", "electron_masses_by_direction_mₑ": {"along b": "over 50", "at 21° from c": "over 50", "at 5° from [101]": "over 50"}, "electron_density_of_states_mass_mₑ": 24, "effective_density_of_conduction_states_at_300_K_per_cm3": 3e+21, "distance_to_the_next_conduction_band_of_its_spin_eV": 0.02, "hole_mass_mₑ": "over 50", "hole_masses_by_direction_mₑ": {"at 13° from [101]": "over 50", "along b": "over 50", "at 24° from [10−1]": "over 50"}, "hole_density_of_states_mass_mₑ": 25, "effective_density_of_valence_states_at_300_K_per_cm3": 3.2e+21, "distance_to_the_next_valence_band_of_its_spin_eV": 0.17}, "structure": {"cell": {"a": 12.203, "b": 7.897, "c": 6.071, "beta": 103.18}, "sites": [["Cs", "4i", 0.3298, 0, 0.6698], ["Np", "2a", 0, 0, 0], ["O", "4i", 0.1172, 0, 0.2312], ["Br", "8j", 0.1014, 0.2559, 0.7955]], "relaxed_in": "r²SCAN+rVV10", "starting_structure": "a calculated one, made by putting other elements into a structure from the Materials Project or the Crystallography Open Database and relaxing it with the learned potential PET-OMat"}, "ground_state": {"method": "r²SCAN+rVV10", "program": "dft", "energy_above_hull_meV_per_atom": 7, "magnetic_order": "antiferromagnetic", "kind_of_order_is_decided_in_this_method": false}, "notes_on_the_results": {"notes": ["Electrons: 160 mₑ along b, 230 at 21° from c and 770 at 5° from [101], with a harmonic mean of 250. Their density-of-states mass, with all bands and valleys, is 24.2 mₑ. At the edge's own wavevector, the next band of its spin lies 0.03 eV higher. Among the states within 0.1 eV of the edge, that vertical distance falls to about 0.02 eV.", "Holes: 2800 mₑ at 13° from [101], 12000 along b and 16000 at 24° from [10−1], with a harmonic mean of 5900. Their density-of-states mass, with all bands and valleys, is 25.5 mₑ. At the edge's own wavevector, the next band of its spin lies 0.26 eV lower. Among the states within 0.1 eV of the edge, that vertical distance falls to about 0.17 eV.", "The gap of these bands, 1.34 eV, is well under HSE06's, 2.62, so their edges may be other states than the real ones, or have other shapes.", "The magnetic cell is twice as large as the crystal's primitive cell. That folds the bands, so the next band can be the same one, brought from another wavevector.", "The interpolation failed our checks on a uniform k-mesh of 96 points, so these masses are from one of 280, with any finer points near the band edges.", "A check of the slopes at some points suggests that the interpolation makes the holes about 8% too heavy.", "The remaining notes are on the crystal's structure and ground state.", "The crystal lies 7 meV per atom above another structure of this formula, one built by analogy with a form of Cs₂UO₂Br₄, in space group P2_1/c.", "The magnetic order is undecided, since the lowest states are too close to rank with confidence.", "The gap depends on the order: in r²SCAN+rVV10 and on the same k-points, another state, with a net moment of 1.0 μB per formula unit, has a gap that is 0.09 eV narrower."], "on_the_method": {"known_error": "We have no test on magnets or on bands as narrow as its electrons' and holes', whose masses depend strongly on the functional, and whose real carriers often hop as small polarons."}}, "run_times": {"this_property": ["r²SCAN+rVV10 single point with band energies, 13 runs (18 atoms, 108 k-points, spin-polarised): from 51 s (bands at 50 k-points) to 6.4 min (bands at 403 k-points) on 16 vCPUs, summing to 39 min.", "BoltzTraP2, band interpolation and Boltzmann transport, 2 runs (18 atoms, 16 bands): 9 s (430 irreducible k-points) and 36 s (1,689 irreducible k-points) on 4 vCPUs (AMD EPYC).", "Together these used 11 vCPU-hours."]}}